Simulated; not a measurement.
{"formula": "MnVO3", "space_group": "Pnma", "property": "magnetic ground state among collinear orders", "method": {"name": "r²SCAN+U (U = 1.7 eV on Mn and 1 eV on V)", "program": "dft", "known_error": "On oxides and halides with a U in our tests, it told rightly whether a magnet has a net moment or is an antiferromagnet in 158 of 184, missed measured ordered moments by 0.3 μB on average, and gave an order to 10 of 11 that really have none. Its competing phases and elements may have used any of our builds. Put on one zero, their energies agreed within 0.13 meV per atom in nine of ten, but about one magnetic run in fifty ended in another state."}, "notes": ["The moments are spins alone, and a site's is that within a sphere whose radius is about 0.4 of its atom's shortest bond.", "A label such as O1 counts that element's sites, in the structure's order.", "A real form can lie above another if it is made at high pressure or temperature. DFT can also misrank two forms, as r²SCAN puts rutile above anatase, and hcp Co above bcc.", "In our tests on oxides, the gap in r²SCAN with a U missed measured ones by 0.5 eV on average, and was about as often too wide as too narrow."], "caution": "Some of these results are doubtful; see the notes after them.", "values": {"magnetic_order": "antiferromagnetic", "kind_of_order_is_decided_in_this_method": true, "net_moment_μB_per_formula_unit": 0.0, "site_moments_μB": {"Mn": [4.14, -4.14], "V": [0.8, -0.8], "O1": [0.04, -0.04], "O2": [0.04, -0.04]}, "list_of_orders": [{"order": "spins opposed in half of the Mn–V pairs at 3.01 Å, all of the Mn–Mn pairs at 3.57 Å, none of the V–V pairs at 3.65 Å, all at 3.74 Å and all of the Mn–Mn pairs at 4.99 Å", "energy_meV_per_magnetic_atom": -5.9}, {"order": "the ground state's order (spins opposed in half of the Mn–V pairs at 3.01 Å, none of the Mn–Mn pairs at 3.57 Å, none of the V–V pairs at 3.65 Å, all at 3.74 Å and all of the Mn–Mn pairs at 4.99 Å)", "energy_meV_per_magnetic_atom": -5.2}, {"order": "spins opposed in half of the Mn–V pairs at 3.01 Å, all of the Mn–Mn pairs at 3.57 Å, none of the V–V pairs at 3.65 Å, all at 3.74 Å and none of the Mn–Mn pairs at 4.99 Å", "energy_meV_per_magnetic_atom": -4.4}, {"order": "parallel spins", "energy_meV_per_magnetic_atom": 0}, {"order": "spins opposed in half of the Mn–V pairs at 3.01 Å, all of the Mn–Mn pairs at 3.57 Å, all of the V–V pairs at 3.65 Å, all at 3.74 Å and all of the Mn–Mn pairs at 4.99 Å", "energy_meV_per_magnetic_atom": 3.0}, {"order": "Mn opposed to V (spins opposed in all of the Mn–V pairs at 3.01 Å, none of the Mn–Mn pairs at 3.57 Å, none of the V–V pairs at 3.65 Å, none at 3.74 Å and none of the Mn–Mn pairs at 4.99 Å)", "energy_meV_per_magnetic_atom": 16.1}]}, "structure": {"cell": {"a": 5.212, "b": 7.501, "c": 5.118}, "sites": [["Mn", "4c", 0.0483, 0.25, 0.4932], ["V", "4a", 0, 0, 0], ["O", "4c", 0.4509, 0.25, 0.61], ["O", "8d", 0.2023, 0.5574, 0.6798]], "relaxed_in": "r²SCAN+U (U = 1.7 eV on Mn and 1 eV on V)", "starting_structure": "a calculated one from the Materials Project"}, "measured": ["The measured magnetic order of its Mn atoms is antiferromagnetic, either a helix or a spin-density wave, at 1.7 K, by neutron diffraction, on a powder (Markkula et al., Physical Review B, 2011).", "A real order can be non-collinear, or repeat over a longer distance than any of the few arrangements that are calculated."], "ground_state": {"method": "r²SCAN+U", "program": "dft", "energy_above_hull_meV_per_atom": 57}, "notes_on_the_results": {"notes": ["By their coarse meshes of k-points, the list's energies can be several meV off.", "In r²SCAN the crystal comes out ferromagnetic instead.", "Another structure of this formula, one from OQMD in space group P-1, lies 46 meV per atom below the crystal.", "Spins are opposed in half of the Mn–V pairs at 3.01 Å and in half at 3.15 Å. The spins form (010) layers 1.9 Å apart, two up and two down. The pairs that O bridges at over 140° are V–O–V at 3.65 Å (143°), all parallel; V–O–V at 3.75 Å (143°), all opposed; and Mn–O–Mn at 5.00 Å (153°), all opposed.", "This is the lowest state found from 43 collinear starts. The list's distances and energies, per Mn or V atom, are from rougher runs with fewer k-points, on the structure relaxed from parallel spins. With the two compared states relaxed and with the full k-points, this state lies 9.9 meV per Mn or V atom below parallel spins. The order that is lowest in the list ends 1.6 meV per Mn or V atom above this one. The list leaves out further states, from −3.5 up. In the list, the state at 0 is a metal.", "In its magnetic order, a distortion shifts atoms by up to 0.07 Å, which is averaged out in the structure that is given. Before that averaging, Mn has 8 O at 2.09 to 2.71 Å; V has 6 O at 1.82 to 2.03 Å.", "The electrons with a U may settle in several states, and this is the lowest that a search found in this cell."]}}